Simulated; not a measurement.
{"formula": "TmAgSe2", "space_group": "P2_12_12_1", "property": "Bader charges", "method": {"name": "r²SCAN, with Bader's analysis of the density", "program": "our DFT code", "known_error": "In our tests on ten compounds of lanthanides with 4f in the core, our DFT code's charge on the lanthanide was 0.03 to 0.08 e higher than VASP's, and no other element's differed by more."}, "notes": ["A Bader charge is not an oxidation state: in a salt it's usually smaller, and in an alloy it also counts how the atoms share the space.", "Our own script averages the atoms' charges, and gives any maximum of the density on a bond between two like atoms of a non-metal or metalloid to those atoms.", "The remaining notes are on the crystal's structure and ground state.", "Tm is calculated as trivalent, with its 4f electrons held in the core, so their moment and levels are left out. Its PAW file is pslibrary's, regenerated with an added f projector that was set by agreement with VASP.", "Tm's empty 4f level may really lie below the conduction band, and narrow the gap.", "r²SCAN puts Cu's and Ag's filled d levels too high, so such a compound's gap is typically 0.6 to 1.1 eV too narrow, and can close."], "structure": {"cell": {"a": 4.169, "b": 6.803, "c": 13.614}, "sites": [["Ag", "4a", 0.0122, 0.208, 0.3761], ["Tm", "4a", 0.2275, 0.7098, 0.3715], ["Se", "4a", 0.2271, 0.585, 0.7258], ["Se", "4a", 0.2324, 0.9846, 0.5276]], "relaxed_in": "r²SCAN", "starting_structure": "a calculated one from the Materials Project"}, "values": {"mean_charges_e": {"Ag": 0.34, "Tm": 1.92, "Se": -1.13}, "mean_basin_volumes_Å3": {"Ag": 21.4, "Tm": 15.1, "Se": 30.0}}, "ground_state": {"method": "r²SCAN", "program": "our DFT code", "energy_above_hull_meV_per_atom": 5, "magnetic_order_without_4f_moments": "none"}, "notes_on_the_results": {"notes": ["The remaining notes are on the crystal's structure and ground state.", "The crystal lies 5 meV per atom above another structure of this formula, one built by analogy with a form of TmAgTe₂, in space group P-42_1m."]}, "run_times": {"this_property": ["Our DFT code, r²SCAN single point with Bader charges (16 atoms, 96 k-points): 68 s on 4 vCPUs (AMD EPYC)."]}}